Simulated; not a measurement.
{"formula": "Sr3Ga2P4", "space_group": "C2/c", "property": "point defect", "of": {"defect": "Sr vacancy", "site": ["Sr", "8f", 0.1235, 0.3712, 0.5393]}, "method": {"name": "r²SCAN supercell at one k-point, searched from several starting structures in PBEsol, corrected for its size, and set against HSE06's band edges", "program": "VASP 6.6.1, with our DFT code for the band edges and the permittivity, and pydefect 0.10.1 for the correction", "known_error": "This sort of defect wasn't checked systematically, but donors' levels deeper than 0.1 eV were 0.4 eV from measured ones on average, and anion vacancies' 0.6 eV; formation energies were 0.5 eV off for Schottky and Frenkel pairs, nearly all in halides, and a like calculation of neutral oxygen vacancies was 0.8 eV off."}, "notes": ["Only the nearest neighbours are listed, so longer bonds may be left out.", "The remaining notes are on the crystal's structure and ground state.", "The gap in r²SCAN is typically 20 to 30% too narrow, by our tests."], "caution": "Some of these results are doubtful; see the notes after them.", "structure": {"cell": {"a": 13.201, "b": 10.219, "c": 6.661, "beta": 90.41}, "sites": [["Sr", "4e", 0, 0.1003, 0.25], ["Sr", "8f", 0.1235, 0.3712, 0.5393], ["Ga", "8f", 0.2037, 0.1205, 0.9174], ["P", "8f", 0.1194, 0.3231, 0.0224], ["P", "8f", 0.1581, 0.0817, 0.5757]], "relaxed_in": "r²SCAN", "starting_structure": "a calculated one from the Materials Project"}, "values": {"host_band_gap_eV": 1.77, "stable_charges": [2, -2], "further_charges_may_be_stable": true, "transition_levels": [{"charges": "+2/-2", "above_valence_band_eV": 0.13, "below_conduction_band_eV": 1.65}], "formation_energy_with_fermi_level_at_valence_band_top_eV": {"+2": 2.3, "+1": 2.45, "0": 2.57, "-2": 2.81}, "formation_energy_with_fermi_level_in_mid_gap_eV": 1.04, "growth_for_these_energies": {"favours_the_defect": "most", "chemical_potentials_from_elements_at_0_K_eV": {"Sr": -2.24}, "in_equilibrium_with": ["solid GaP from the Materials Project", "solid Sr₃P₄ from the Materials Project"]}, "opposite_growth": {"chemical_potentials_from_elements_at_0_K_eV": {"Sr": -1.71}, "in_equilibrium_with": ["solid Sr₃GaP₃", "solid SrGa₄ from the Materials Project"], "adds_to_formation_energy_eV": 0.53}}, "ground_state": {"method": "r²SCAN", "program": "our DFT code", "energy_above_hull_meV_per_atom": 0, "magnetic_order": "none"}, "notes_on_the_results": {"notes": ["Charges from +2 to −2 were calculated, in a supercell of 54 atoms whose images lie 10.2 Å apart. There, at one mean-value k-point, away from Γ, VASP relaxed 32 defect structures with PBEsol, and then, with r²SCAN, the best at each charge that the defect held. A relaxation stops, often at its first step in the second functional, once it is predicted to gain under 4 meV more in the first or 8 meV in the second, and that gain is counted. One that runs out of steps may have up to 50 meV left. The size correction (after Kumagai and Oba) uses a static permittivity of 14.8 to 18.5 by axis. Of two sites it is on the one that is lowest at a charge of −2, by 0.04 eV in PBEsol. Its other charges were started only there, and on another site its levels may differ.", "Aligned by the mean electrostatic potential, HSE06's valence-band top lies 0.24 eV below r²SCAN's, and its conduction-band bottom 0.11 eV above r²SCAN's, whose gap is 1.42 eV with the supercell's settings. Unless it is said below, a deep level stays put while those edges move, so its depth changes by that edge's shift.", "The level (+2/−2) takes more than one electron at once, but there the charge +1 lies 0.02 eV higher, 0 lies 0.02 eV higher and −1 lies 0.05 eV higher by a hydrogen-like estimate, so near that a negative U isn't shown.", "At a charge of −2, its 6 nearest P (at first 3.00 to 3.48 Å away) move by up to 0.2 Å outwards and 0.1 Å inwards, and its nearest Ga (at first 3.43 Å away) moves about 0.1 Å inwards. At a charge of +2, one P atom nearby moves 1.9 Å towards the site, and then has 2 P at 2.25 to 2.30 Å and 1 Ga at 2.53 Å.", "At a charge of 0 it or the atoms near it can rearrange, but the best such structure that was found misses being stable by 0.02 eV where it comes nearest: one P atom nearby moves 1.3 Å towards the site, and then has 1 P at 2.28 Å and 1 Ga at 2.30 Å.", "At a charge of 0 or above, the vacancy's holes can bond the anions around it in many ways. So further starting structures brought those anions together, or moved one towards the empty site. The most promising new structures, if any, were also relaxed in r²SCAN, and count where it finds them clearly lower. A still lower one isn't ruled out. That near the valence-band top, and at so high a charge, (+2/−2) may not lie in the gap at all, given the error of the correction for the cell's size.", "With the Fermi level less than 0.37 eV below the conduction-band bottom its energy is below zero, so it would form until it had pushed the Fermi level back.", "The remaining notes are on the crystal's structure and ground state.", "Learned potentials relaxed some other structures of this formula and put them higher, and DFT didn't calculate them, so one may still be lower."]}, "run_times": {"this_property": ["Our DFT code, r²SCAN single point (18 atoms, 24 k-points): 11 s on 4 vCPUs (AMD EPYC).", "Our DFT code, HSE06 single point with band energies (18 atoms, 36 k-points, bands at 4 k-points): 2.8 min on 32 vCPUs (AMD EPYC).", "Our DFT code, r²SCAN single point with band energies (18 atoms, 50 k-points, bands at 4 k-points): 15 s on 4 vCPUs (AMD EPYC).", "Our DFT code, r²SCAN DFPT Γ-point phonons, permittivity and Born charges with their ground state (18 atoms, 32 k-points, further k-points of its own for the field's response): 2.4 min on 16 vCPUs (AMD EPYC).", "pydefect, finite-size charge corrections, 25 runs: 2 to 3 s each on 4 vCPUs (AMD EPYC), summing to 67 s.", "Its runs, timed or not, include those on the perfect crystal, and any on an element, but not those behind its hull of competing phases."]}}